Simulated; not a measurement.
{"formula": "Bi2InCrO6", "space_group": "P2_1/c", "property": "dielectric response", "method": {"name": "r²SCAN+U (U = 1 eV on Cr) finite displacements for the vibrations and the Born charges, by forces and Berry phases, and HSE06 perturbation theory for the electronic permittivity, at 0 K, in its magnetic order", "program": "dft", "known_error": "In our tests of this method on magnetic insulators in which HSE06 gave a value, most of them with a U, the electronic permittivity was typically 5% from the measured one (12 crystals, whose mean errors reached 10%), and the static one typically 7% (15, many measured at room temperature, whose mean errors reached 21%)."}, "notes": ["Perturbation theory here doesn't take r²SCAN with spin, so the electronic permittivity is HSE06's, on the same structure.", "The indices and the reflectance, at normal incidence, hold well below the gap and above the vibrations, and the polarisability is by Clausius and Mossotti's relation. A single permittivity is a mean over directions, and the single index and the reflectance follow from the mean electronic permittivity. The principal indices are listed lowest first, and the birefringence is their spread.", "Tensors have x along a and y in the plane of a and b, and a Born tensor is that of the atom at its site's listed position, with a row for each direction of the field. An element's sites are numbered in the structure's order.", "The listed frequencies are harmonic, at Γ and transverse, with each degenerate set given once. Stability away from Γ wasn't calculated.", "The values leave out spin–orbit coupling.", "The remaining notes are on the crystal's structure and ground state.", "In our tests on oxides, the gap in r²SCAN with a U missed measured ones by 0.5 eV on average, and was about as often too wide as too narrow.", "With spin–orbit coupling a gap in r²SCAN+U is usually too narrow, so it needn't be nearer the real one than the gap without.", "r²SCAN+U can choose the wrong magnetic order, or give one to a crystal that really has none."], "caution": "The crystal's structure or ground state is in some doubt; see the notes after the results.", "structure": {"cell": {"a": 5.473, "b": 5.841, "c": 9.632, "beta": 124.46}, "sites": [["Bi", "4e", 0.2348, 0.0469, 0.7448], ["In", "2a", 0, 0, 0], ["Cr", "2d", 0.5, 0, 0.5], ["O", "4e", 0.1452, 0.1785, 0.4554], ["O", "4e", 0.2692, 0.7047, 0.4443], ["O", "4e", 0.3722, 0.0371, 0.2605]], "relaxed_in": "r²SCAN+U (U = 1 eV on Cr)", "starting_structure": "a calculated one from the Alexandria database"}, "values": {"static_permittivity": 76.0, "electronic_permittivity": 5.92, "ionic_permittivity": 70.1, "refractive_index": 2.43, "principal_refractive_indices": [2.41, 2.436, 2.454], "birefringence": 0.044, "reflectance_below_the_gap": 0.174, "electronic_polarisability_Å3_per_formula_unit": 18.8, "static_permittivity_tensor": [[38.5, 0, 0.7], [0, 39.5, 0], [0.7, 0, 150]], "electronic_permittivity_tensor": [[6.02, 0, 0.01], [0, 5.81, 0], [0.01, 0, 5.94]], "born_charges_e": [{"site": "Bi", "mean": 4.87, "tensor": [[4.92, 0.64, 0.1], [0.09, 4.72, -0.08], [0.03, 0.03, 4.97]]}, {"site": "In", "mean": 3.68, "tensor": [[3.6, 0.02, 0.09], [0.22, 3.82, 0.25], [-0.21, 0.16, 3.61]]}, {"site": "Cr", "mean": 3.22, "tensor": [[3.32, 0.09, -0.29], [0.55, 3.25, -0.18], [0.28, 0.06, 3.08]]}, {"site": "O1", "mean": -2.81, "tensor": [[-2.83, -0.08, 0.01], [-0.06, -2.66, -0.12], [0, -0.19, -2.94]]}, {"site": "O2", "mean": -2.82, "tensor": [[-2.43, 0.17, -0.26], [0.08, -3.27, -0.4], [-0.25, -0.54, -2.76]]}, {"site": "O3", "mean": -2.69, "tensor": [[-3.12, 0.71, 0.25], [0.81, -2.33, 0.14], [0.18, 0.12, -2.61]]}], "infrared_active_frequencies_cm-1": [59, 63, 82, 84, 123, 126, 129, 150, 156, 190, 202, 203, 214, 220, 244, 274, 288, 301, 308, 328, 330, 351, 384, 390, 404, 453, 465, 470, 479, 494, 513, 524, 528], "permittivity_that_each_adds": [45.0, 0.13, 0.19, 0.43, 6.15, 6.25, 0.22, 0.17, 0.23, 2.43, 0.71, 1.67, 1.71, 0.15, 0.14, 0.04, 0.09, 0.0, 0.02, 0.23, 0.84, 0.01, 0.83, 1.44, 0.02, 0.05, 0.01, 0.03, 0.48, 0.01, 0.25, 0.11, 0.08], "other_optical_frequencies_cm-1": [52, 78, 80, 108, 111, 124, 213, 215, 249, 251, 272, 296, 335, 339, 383, 394, 415, 447, 455, 468, 488, 577, 590, 613], "highest_polar_longitudinal_frequency_cm-1": 621}, "ground_state": {"method": "r²SCAN+U", "program": "dft", "energy_above_hull_meV_per_atom": 45, "magnetic_order": "ferromagnetic", "kind_of_order_is_decided_in_this_method": false}, "notes_on_the_results": {"notes": ["Of the 70.1 that the ions add to the mean permittivity, 45.0 comes from the vibration at 59 cm⁻¹ (kinetic energy 56% O and 28% Bi), 6.25 from that at 126 cm⁻¹ (42% O, 29% Bi and 21% In) and 6.15 from that at 123 cm⁻¹ (34% Bi, 30% O, 23% In and 12% Cr). The polar vibrations' mean frequency, weighted by what each adds and taken over inverse squares, is 71 cm⁻¹.", "The lowest optical vibration's kinetic energy is 84% Bi and 16% O, and the highest one's 100% O.", "The structure's symmetry forbids piezoelectricity.", "For comparison, the crystal was relaxed again and calculated wholly in PBEsol, with a U of 2.8 eV on Cr. Its volume there is 0.7% smaller. Its gap on the k-mesh is then 1.43 eV. That gives a mean electronic permittivity of 7.21 and a static one of 71.8, with the lowest vibration at 44 cm⁻¹. That relaxation, and any run in PBEsol with phonons or Berry phases, count in this record's times, but not in its values.", "The remaining notes are on the crystal's structure and ground state.", "The magnetic order is undecided, since the lowest states are too close to rank with confidence.", "The gap depends on the order: in r²SCAN+U and on the same k-points, another state, with opposed spins and no net moment, has a gap that is 0.30 eV wider."]}, "run_times": {"this_property": ["r²SCAN+U finite-difference Γ-point phonons with their ground state (20 atoms, 60 k-points, spin-polarised): 4.0 min on 16 vCPUs (AMD EPYC).", "r²SCAN+U single point with Berry-phase polarisation, 31 runs (20 atoms, 120 k-points, spin-polarised): 21 to 88 s each on 16 vCPUs, summing to 19 min.", "HSE06 single point (20 atoms, 24 k-points, spin-polarised): 69 s on 16 vCPUs (Intel Xeon).", "HSE06 DFPT permittivity and Born charges with their ground state (20 atoms, 24 k-points, further k-points of its own for the field's response, spin-polarised): 4.1 min on 32 vCPUs (AMD EPYC).", "PBEsol+U single point (20 atoms, 36 k-points, spin-polarised): 16 s on 4 vCPUs (AMD EPYC).", "PBEsol+U single point (20 atoms, 150 k-points, spin-polarised): 11 s on 16 vCPUs (AMD EPYC).", "PBEsol+U relaxation (20 atoms, 36 k-points, spin-polarised, 8 steps): 10 s on 16 vCPUs (AMD EPYC).", "PBEsol+U single point with band energies, 2 runs (20 atoms, 150 k-points, spin-polarised): 16 s (bands at 92 k-points) and 16 s (bands at 5 k-points) on 16 vCPUs (AMD EPYC).", "PBEsol+U DFPT Γ-point phonons, permittivity and Born charges with their ground state (20 atoms, 96 k-points, further k-points of its own for the field's response, spin-polarised): 3.6 min on 16 vCPUs (AMD EPYC).", "PBEsol+U DFPT Γ-point phonons with their ground state (20 atoms, 350 k-points, spin-polarised): 9.3 min on 16 vCPUs (AMD EPYC).", "Together these used 12 vCPU-hours."]}}